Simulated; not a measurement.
{"formula": "Ni12Sn3As", "space_group": "P4/mmm", "property": "electric field gradients and quadrupole couplings", "method": {"name": "r²SCAN", "program": "our DFT code", "known_error": "In our tests on 74 crystals, 83 quadrupole couplings of various elements lay typically 10% from the measured ones, and within 25% four times in five, though small ones can be far off."}, "notes": ["The gradients are for atoms at rest. Vzz is the tensor's principal value of largest size. A coupling is the size of eQVzz/h, for the isotope's tabulated quadrupole moment Q (Stone, IAEA, INDC(NDS)-0833, 2021). A site's number counts its element's sites in the structure's order.", "Spin–orbit coupling is left out, which can move the gradients at and beside Sn. In our tests it moved some heavy elements' by next to nothing, and Bi's in Bi₂Se₃ by over half."], "caution": "Some of these results are doubtful; see the notes after them.", "structure": {"cell": {"a": 3.658, "c": 14.577}, "sites": [["Ni", "1a", 0, 0, 0], ["Ni", "1b", 0, 0, 0.5], ["Ni", "2g", 0, 0, 0.2567], ["Ni", "4i", 0, 0.5, 0.1276], ["Ni", "4i", 0, 0.5, 0.3846], ["Sn", "1c", 0.5, 0.5, 0], ["Sn", "2h", 0.5, 0.5, 0.254], ["As", "1d", 0.5, 0.5, 0.5]], "relaxed_in": "r²SCAN", "starting_structure": "a calculated one from the Alexandria database"}, "values": {"sites": {"Ni1": {"Vzz_1e21_V_per_m2": -4.19, "asymmetry": 0.0, "isotope": "61Ni", "quadrupole_coupling_size_MHz": 16.4, "highest_NQR_line_MHz": 8.2}, "Ni2": {"Vzz_1e21_V_per_m2": -6.64, "asymmetry": 0.0, "isotope": "61Ni", "quadrupole_coupling_size_MHz": 26.0, "highest_NQR_line_MHz": 13.0}, "Ni3": {"Vzz_1e21_V_per_m2": -4.25, "asymmetry": 0.0, "isotope": "61Ni", "quadrupole_coupling_size_MHz": 16.7, "highest_NQR_line_MHz": 8.33}, "Ni4": {"Vzz_1e21_V_per_m2": -4.31, "asymmetry": 0.11, "isotope": "61Ni", "quadrupole_coupling_size_MHz": 16.9, "highest_NQR_line_MHz": 8.46}, "Ni5": {"Vzz_1e21_V_per_m2": -5.16, "asymmetry": 0.27, "isotope": "61Ni", "quadrupole_coupling_size_MHz": 20.2, "highest_NQR_line_MHz": 10.2}, "Sn1": {"Vzz_1e21_V_per_m2": -0.05, "asymmetry": 0.0}, "Sn2": {"Vzz_1e21_V_per_m2": 0.57, "asymmetry": 0.0}, "As": {"Vzz_1e21_V_per_m2": -1.68, "asymmetry": 0.0, "Vzz_axis": "along c", "isotope": "75As", "quadrupole_coupling_size_MHz": 12.6, "highest_NQR_line_MHz": 6.32}}}, "ground_state": {"method": "r²SCAN", "program": "our DFT code", "energy_above_hull_meV_per_atom": 22, "magnetic_order": "none"}, "notes_on_the_results": {"notes": ["By Löwdin's projections, As's p orbital along the axis of Vzz holds 1.24 electrons, and the two across it 1.24 each on average. These counts move charge from anions to cations, so they compare only between sites with like neighbours, and to about 0.03 electron. In our tests an imbalance of under 0.2 electron followed the gradient poorly.", "The gradient at Ni1, Ni2, Ni3, Ni4 and Ni5 is less sure than the known error says. In our repeats of gradients over 0.3 × 10²¹ V/m² that passed our other checks, our DFT code's and VASP's sizes differed by over a quarter at 17 of 48 sites of Ni and 12 of 44 of Ir, against 4% of all others.", "At Ni1, Ni2, Ni3, Ni4, Ni5, Sn1 and Sn2, a coarser mesh of k-points may change the gradient by up to a quarter, or by 0.04 × 10²¹ V/m² where it is small."]}, "run_times": {"this_property": ["Our DFT code, r²SCAN single point with electric field gradients (16 atoms, 972 k-points): 65 s on 16 vCPUs (Intel Xeon).", "Our DFT code, r²SCAN single point with electric field gradients (16 atoms, 484 k-points): 1.9 min on 4 vCPUs (Intel Xeon).", "Our DFT code, r²SCAN single point (16 atoms, 1,176 k-points): 71 s on 16 vCPUs (Intel Xeon).", "Together these used 44 vCPU-minutes."]}}